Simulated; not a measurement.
{"formula": "TiRhPtAu", "space_group": "I-4m2", "property": "optical response and colour of a metal", "method": {"name": "r²SCAN", "program": "dft", "known_error": "In our tests on 21 metals, its reflectance near 633 nm missed the measured one by 4 percentage points in the median, but by 19 to 28 in copper, TiN and AuAl₂, and in an earlier test by 38 in VN."}, "notes": ["The spectrum is that of independent particles, without local fields or spin–orbit coupling. The free electrons' damping isn't calculated, but taken as 0.1 eV. The transitions between bands are smeared by 0.1 eV, and their lifetimes, which would smooth peaks and dips, are left out.", "A reflectance is a flat surface's at normal incidence, and the colour is that of its mirror reflection in daylight. They and ε are means over polarisations. The film is free-standing and has that mean ε, and the sunlight is AM1.5G. The sphere is far smaller than the wavelength, and a value for a range is a mean over photon energy.", "r²SCAN puts the filled d bands of Au too high, so any transitions from them begin too low, in a true metal by some tenths of an eV.", "The lowest plasmon is taken as the first energy at which ε₁ rises through zero with an ε₂ under 2, or under 5 if that zero is sharp. The strongest peak of energy loss can lie far higher. Over 8 eV ε₁ often grazes zero, so the plasmon can be many eV wide, and another zero could have counted. Its energy hasn't been tested against measurement."], "structure": {"cell": {"a": 3.994, "c": 7.653}, "sites": [["Ti", "2a", 0, 0, 0], ["Rh", "2c", 0, 0.5, 0.25], ["Pt", "2d", 0, 0.5, 0.75], ["Au", "2b", 0, 0, 0.5]], "relaxed_in": "r²SCAN", "starting_structure": "a calculated one from the Alexandria database"}, "values": {"unscreened_plasma_energy_of_free_electrons_eV": 4.56, "least_unscreened_plasma_energy_over_polarisations_eV": 4.09, "polarisation_of_plasmon_and_onset": "along c", "lowest_plasmon_eV": 10.82, "interband_onset_eV": null, "reflectance_percent": {"450 nm": 65, "550 nm": 57, "633 nm": 58, "650 nm": 58}, "permittivity_at_633_nm": {"ε1": 11, "ε2": 32}, "interband_ε2": {"0.5 eV": 38, "0.75 eV": 31, "1 eV": 38, "1.25 eV": 31, "1.5 eV": 26, "2 eV": 31, "3 eV": 31, "5 eV": 7.1}, "colour_CIELAB": {"L*": 81, "a*": 2, "b*": -6, "C*": 6}, "sunlight_absorbed_by_an_opaque_piece_percent": 40, "daylight_through_a_10_nm_film_percent": 12, "width_of_hyperbolic_range_eV": 0.0, "absorption_of_a_small_sphere_in_water_um2_per_um3": {"400 to 700 nm": 6.9, "700 to 1350 nm": 3.6}, "mean_interband_ε2_from_800_to_2500_nm": 32}, "ground_state": {"method": "r²SCAN", "program": "dft", "energy_above_hull_meV_per_atom": 58, "magnetic_order": "none"}, "notes_on_the_results": {"notes": ["The free electrons' plasma energy is 4.56 eV (4.1 across c and 5.4 along c). The plasmon is given for light polarised along c, where the crystal conducts best. That polarisation's ε₁ first rises through zero at 1.33 eV, but with an ε₂ of 25 that is too damped to count as a plasmon. The lowest zero that is sharp, or has little loss, is the plasmon at 10.82 eV.", "Up to 8 eV, the mean ε₂ of the transitions between bands has local peaks of 39 at 0.6 eV, 39 at 1.0 eV, 43 at 2.8 eV and 5.3 at 7.5 eV. For light polarised along c, the ε₂ of the transitions between bands is already over 1 at 0.3 eV, the lowest energy that is looked at, so no onset is given. A clear window, in which it stays under 1 just above the plasmon, is looked for only where the plasmon lies under 5 eV.", "The absorption of a small sphere of it in water has no strong, clear peak between 0.5 and 5 eV, but rises to 75 μm² per μm³ by 5 eV. The sphere's plasmon needs ε₁ near −3.5 and a small ε₂.", "From 0.64 eV to 1.32 eV, ε₁ is negative for one polarisation and positive for another, and that is the widest of several such stretches. But to count as hyperbolic it has to be larger in size than ε₂ in both, and no such range is 0.05 eV wide. Within that stretch it comes nearest at 0.74 eV, where ε is 11 + 24i across c and −26 + 60i along c."]}, "run_times": {"this_property": ["r²SCAN single point with independent-particle optics (4 atoms, 972 k-points, 486-point k-mesh for the optics, 69 bands, k·p interpolation between the k-points): 46 s on 4 vCPUs (AMD EPYC)."]}}